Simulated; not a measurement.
{"formula": "KEuZnTe3", "space_group": "Cmcm", "property": "Mössbauer parameters", "of": {"nucleus": "151Eu"}, "method": {"name": "r²SCAN+rVV10", "program": "dft", "known_error": "In our tests its isomer shifts missed 26 measured ones by 1.3 mm/s on average, of a range of 14."}, "notes": ["The parameters are for atoms at rest. Velocities are for the γ ray of 21.54 keV. The coupling is eQVzz, for the ground level's tabulated quadrupole moment Q of +903 mb (Stone, IAEA, INDC(NDS)-0833, 2021).", "The isomer shift is against EuF₃, from the density at the nucleus by a straight line that is fitted to the measured shifts of 26 sites. It spreads the shifts of Eu(II) about half as widely again as they are measured. For Eu(III) it has held only in oxides and a fluoride. Beside Cl and Br, r²SCAN left that ion partly divalent, and its shift 4 mm/s too low. We haven't compared this nucleus's calculated couplings with measured ones.", "Spin–orbit coupling is left out, which can move the gradients at and beside Eu and Te. In our tests it moved some heavy elements' by next to nothing, and Bi's in Bi₂Se₃ by over half.", "The gradients are those of the magnetic state, whose order, uneven filling of the orbitals or slight distortion can give a site a gradient or an asymmetry that the structure's symmetry forbids.", "In a metal, Eu that is really trivalent or of intermediate valence can come out too nearly divalent, with a shift that is several mm/s too low.", "The remaining notes are on the crystal's structure and ground state.", "r²SCAN puts Eu's filled 4f levels too high, which narrows the gap of a compound of divalent Eu or closes it, and its volume can be 5% too small."], "caution": "Some of these results are doubtful; see the notes after them.", "structure": {"cell": {"a": 4.394, "b": 15.283, "c": 11.976}, "sites": [["K", "4c", 0, 0.2541, 0.25], ["Eu", "4a", 0, 0, 0], ["Zn", "4c", 0, 0.5404, 0.25], ["Te", "4c", 0, 0.9336, 0.25], ["Te", "8f", 0, 0.3624, 0.5679]], "relaxed_in": "r²SCAN+rVV10", "starting_structure": "a guess, made by putting other elements into a structure that a learned potential had relaxed, and scaling its cell"}, "values": {"sites": {"Eu": {"isomer_shift_mm_per_s": -5.8, "quadrupole_coupling_mm_per_s": -1.26, "Vzz_1e21_V_per_m2": -1.0, "asymmetry": 0.46, "Vzz_axis": "at 44° to its shortest bond (to Te)"}}}, "ground_state": {"method": "r²SCAN+rVV10", "program": "dft", "energy_above_hull_meV_per_atom": 44, "magnetic_order": "antiferromagnetic"}, "notes_on_the_results": {"notes": ["At Eu, a coarser mesh of k-points changes the quadrupole coupling by 0.07 mm/s.", "No hyperfine field is given, since in our tests at Eu and Gd its contact part was 3 to 8 times the whole measured field.", "The remaining notes are on the crystal's structure and ground state.", "r²SCAN+rVV10 can choose the wrong magnetic order in a metal."]}, "run_times": {"this_property": ["r²SCAN+rVV10 single point with electric field gradients, 2 runs (24 atoms, spin-polarised): 2.2 min (144 k-points) and 18 min (240 k-points) on 16 vCPUs."]}}